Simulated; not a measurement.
{"formula": "K3TaS4", "space_group": "Pnma", "property": "Bader charges", "method": {"name": "r²SCAN+rVV10, with Bader's analysis of the density", "program": "our DFT code", "known_error": "In our tests on over 100 crystals, our DFT code's and VASP's mean charges of an element differed by 0.01 e in the median, and by about 0.3 e at most, in perchlorates, where our DFT code's match a calculation with all the electrons."}, "notes": ["A Bader charge is not an oxidation state: in a salt it's usually smaller, and in an alloy it also counts how the atoms share the space.", "Our own script averages the atoms' charges, and gives any maximum of the density on a bond between two like atoms of a non-metal or metalloid to those atoms.", "The values leave out spin–orbit coupling.", "The remaining notes are on the crystal's structure and ground state.", "The gap in r²SCAN+rVV10 is typically 20 to 30% too narrow, by our tests."], "values": {"mean_charges_e": {"K": 0.83, "Ta": 2.04, "S": -1.14}, "mean_basin_volumes_Å3": {"K": 21.9, "Ta": 14.6, "S": 37.2}}, "structure": {"cell": {"a": 9.238, "b": 10.625, "c": 9.344}, "sites": [["K", "4c", 0.1347, 0.25, 0.0825], ["K", "8d", 0.0563, 0.5441, 0.2885], ["Ta", "4c", 0.2135, 0.25, 0.5139], ["S", "4c", 0.1917, 0.25, 0.7557], ["S", "4c", 0.4882, 0.25, 0.085], ["S", "8d", 0.1665, 0.5732, 0.9475]], "relaxed_in": "r²SCAN+rVV10", "starting_structure": "a measured one from the Crystallography Open Database"}, "ground_state": {"method": "r²SCAN+rVV10", "program": "our DFT code", "energy_above_hull_meV_per_atom": 0, "magnetic_order": "none"}, "run_times": {"this_property": ["Our DFT code, r²SCAN+rVV10 single point with Bader charges (32 atoms, 54 k-points): 26 s on 16 vCPUs (AMD EPYC)."]}}